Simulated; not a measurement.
{"series": "Sharp joins of Ru and TiN", "what_changes": "their faces or their orientation, and with those the strains of the match", "about": "These values are gathered from the members' own records, and the series may have further members that aren't given here. A pair of members is compared in the methods that have both. The methods disagree on it if two put it in opposite orders, each by more than any stated margin, and it's otherwise too close to tell if one is within that margin. Signs are counted likewise. A percentage is null where the mean size is within the margin. Agreement between methods doesn't show that they're right.", "quantities": [{"quantity": "the specific resistance at 300 K, in fΩ m²", "methods_and_checks": ["Landauer transmission at zero bias between perfect leads, by plane-wave DFT, with every method on one structure. The value is 1/G − (1/G₁ + 1/G₂)/2, where G₁ and G₂ are the ballistic conductances of the two leads alone. This method missed its lab check. On sharp joins of 27 pairs of elemental metals, the main method differed from the resistances measured in cold, mostly sputtered multilayers by a factor of 1.8 on average, with 16 too high, and several off by over threefold. A magnet counted by a quarter of the sum of its two spins' resistances. Without the 4 pairs that mix most in those samples the mean factor was 1.6. Where two pairs' measurements differ by over 75%, it ordered them rightly 83% of the time. Through a layer of h-BN it was many orders of magnitude under the one measurement, whose transferred sheet may not have been in clean contact. We found no usable measurement for a conducting liner, a residue or a compound's join."], "members": [{"member": "N-terminated TiN(111) | Ru(0001)", "note": "7:9 cells of TiN:Ru, with their closest rows of metal atoms 19° apart and strains of up to 1.2%. Other forms, in r²SCAN: 1.12 (0.01 J/m² higher).", "r²SCAN": 1.21, "PBEsol": 1.12, "LAK": 1.27}, {"member": "Ti-terminated TiN(111) | Ru(0001)", "note": "7:9 cells of TiN:Ru, with their closest rows of metal atoms 19° apart and strains of up to 1.2%. Other forms, in r²SCAN: 1.03 (0.01 J/m² higher).", "r²SCAN": 0.965, "PBEsol": 0.966, "LAK": 0.959}, {"member": "TiN(001) | Ru(0001)", "note": "11:16 cells of TiN:Ru, with their closest rows of metal atoms 4° apart and strains of up to 1.5%. Other forms, in r²SCAN: 1.5 (0.03 J/m² higher).", "r²SCAN": 1.09, "PBEsol": 1.03, "LAK": 1.13}], "agreement": {"margin": 0.02, "all methods": {"on_each_member's_sign": {"agree": 3, "disagree": 0}, "on_each_pair's_order": {"agree": 3, "disagree": 0}}, "PBEsol against r²SCAN": {"on_each_member's_sign": {"agree": 3, "disagree": 0}, "on_each_pair's_order": {"agree": 3, "disagree": 0}, "mean_difference": -0.0497, "mean_absolute_difference_as_percent_of_the_mean_size": 4.6, "mean_absolute_difference_in_changes_between_members_as_percent_of_their_mean_size": 37.1}, "LAK against r²SCAN": {"on_each_member's_sign": {"agree": 3, "disagree": 0}, "on_each_pair's_order": {"agree": 3, "disagree": 0}, "mean_difference": 0.0313, "mean_absolute_difference_as_percent_of_the_mean_size": 3.2, "mean_absolute_difference_in_changes_between_members_as_percent_of_their_mean_size": 26.9}}}, {"quantity": "the work of adhesion (the least, where several interfaces were parted), in J/m²", "methods_and_checks": ["Plane-wave DFT, at 0 K, with the other methods as single points. Works of adhesion missed our lab check, on 12 similar pairs, nearly all with Cu. Clean cells at 0 K differed from the measurements, most of which were made hot, by 99% of their size on average (10 too high)."], "members": [{"member": "N-terminated TiN(111) | Ru(0001)", "note": "7:9 cells of TiN:Ru, with their closest rows of metal atoms 19° apart and strains of up to 1.2%.", "r²SCAN": 2.58, "PBEsol": 3.19, "RPBE": 1.82}, {"member": "Ti-terminated TiN(111) | Ru(0001)", "note": "7:9 cells of TiN:Ru, with their closest rows of metal atoms 19° apart and strains of up to 1.2%.", "r²SCAN": 5.18, "PBEsol": 5.33, "RPBE": 4.44}, {"member": "TiN(001) | Ru(0001)", "note": "11:16 cells of TiN:Ru, with their closest rows of metal atoms 4° apart and strains of up to 1.5%.", "r²SCAN": 2.05, "PBEsol": 2.22, "RPBE": 1.36}], "agreement": {"margin": 0.05, "all methods": {"on_each_member's_sign": {"agree": 3, "disagree": 0}, "on_each_pair's_order": {"agree": 3, "disagree": 0}}, "PBEsol against r²SCAN": {"on_each_member's_sign": {"agree": 3, "disagree": 0}, "on_each_pair's_order": {"agree": 3, "disagree": 0}, "mean_difference": 0.31, "mean_absolute_difference_as_percent_of_the_mean_size": 9.5, "mean_absolute_difference_in_changes_between_members_as_percent_of_their_mean_size": 14.7}, "RPBE against r²SCAN": {"on_each_member's_sign": {"agree": 3, "disagree": 0}, "on_each_pair's_order": {"agree": 3, "disagree": 0}, "mean_difference": -0.73, "mean_absolute_difference_as_percent_of_the_mean_size": 22.3, "mean_absolute_difference_in_changes_between_members_as_percent_of_their_mean_size": 2.2}}}]}